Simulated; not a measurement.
{"title": "Diffusion of Pt through NbSi₂, by Nb vacancies", "series": ["Guests in NbSi₂, on the Nb site", "Pt in silicides, on a metal's site"], "method": "Plane-wave PAW DFT in our DFT code, in a neutral periodic cell of the ideal crystal, of fixed size, at 0 K, with no zero-point energy or spin–orbit coupling. The learned potential PET-OMat-S 1.0 proposed starting structures, and gives none of the values. r²SCAN relaxed them with quicker settings: a 2×2×2 k-mesh, a smearing of 0.2 eV, coarser grids, larger cores for a host's late metals, and plane waves that fade out around 390 eV. r²SCAN's energies are single points at those structures, on a 5×5×5 mesh (interpolated from a coarser one) with that cutoff at 570 eV and a search for lower electronic and magnetic states, and are extrapolated from a smearing of 0.1 eV to none. PBEsol, RPBE and optB86b-vdW gave single points on the coarse mesh, with spin only where r²SCAN has moments and with those structures stretched to each one's own lattice, and take r²SCAN's correction for the mesh.", "search": "The potential found 18 forms and tried 77 paths between them. r²SCAN then made 28 relaxations, screened the saddles that could matter by single points, and made 19 climbing-image elastic bands, from bent starts. No saddle's vibrations were calculated. The search allows one vacancy, within 5.9 Å of the guest, and at most one host atom on a wrong site, so it leaves out clusters of vacancies. This is diffusion through the perfect lattice, while in a real film grain boundaries are often much faster.", "definitions": "The migration barrier is the highest saddle of the lowest path found on which the guest can travel without end, over the defect's lowest form. The pair has to travel as a whole, so the vacancy must also get round the guest, or leave it and come back. A binding energy is positive where the two attract. The activation energies are the highest saddle over the lone guest on its site, with and without the cost of making the vacancy, and hold at low temperature while few guests are paired. But where a vacancy costs less than the binding energy, most guests on these sites are paired in equilibrium, so the one with equilibrium vacancies counts from the pair, and equals the migration barrier. Clusters aren't allowed for. A guest that prefers another sort of site has to pay that difference too. A removed host atom goes to a reservoir at either of two limits. Each is where the host meets that pure element (body-centred cubic Nb; diamond-cubic Si) or, if that comes first, where the other element's vacancies cost nothing. Each method has its own limits, which are named as in r²SCAN. These are outer bounds, which ignore antisites, the host's other compounds and any that the guest would form. A relaxation volume is by how much the defect would swell the crystal at a fixed shape (which the bulk modulus also assumes), and directions are on the conventional cell's three axes.", "known_errors": "Against measurements, the main method's activation energies with equilibrium vacancies, taken at a pure element's chemical potential or midway between the two and not at these records' narrower limits, were 51% off on average (2.25 eV, and at worst 101% too high, for Mo in MoSi₂) for 10 cases in TiC, ZrC, NbC, NiAl, MoSi₂, TiSi₂, CoSi₂ and TiN, and 9 were too high. That misses our mark for the values. The other functionals erred alike. The cell's size and the search's limits explain a part. The rest, which wasn't tested, is probably that real samples are off stoichiometry, and diffuse by clusters of defects or along boundaries. So diffusion in a real film may be many decades faster. The barrier wasn't checked apart from the other terms. In tests, a final mesh 1.6 times as dense moved 9 barriers by 0.01 eV on average (0.4% of their size, and 0.03 eV at most), and 21 vacancies' formation energies by 0.03 eV on average (1.4% of their size, and 0.13 eV at most). Cells of twice the size moved 14 barriers by 0.09 eV on average (3.0% of their size, and 0.39 eV at most), and 12 vacancies' formation energies by 0.07 eV on average (2.3% of their size, and 0.29 eV at most). VASP in our DFT code's place moved 7 barriers by 0.01 eV on average (0.3% of their size, and 0.02 eV at most), and 4 vacancies' formation energies by 0.01 eV on average (0.3% of their size, and 0.02 eV at most). The search can miss a lower path or form. Of 53 routes that a test searched again, twice as hard and with other potentials, 4 ended with a saddle or a resting form over 0.1 eV lower, and 2 with one that much higher, by up to 23% of the barrier. Binding energies are less sure in proportion. The denser mesh moved 7 of them by 0.03 eV on average (9% of their size, and 0.06 eV at most), and the larger cells moved 10 by 0.04 eV (10%, and 0.14 eV at most).", "doubts": ["Some of these results are doubtful; see the notes after them."], "host": {"name": "NbSi₂", "structure": "CrSi₂ type", "space_group": "P6_222 (180)", "r²SCAN lattice constants, Å": [4.795, 4.795, 6.582], "r²SCAN bulk modulus, GPa": 185, "supercell": "162 sites, at least 13.16 Å from their images", "formation energy, eV per atom": {"r²SCAN": -0.53, "PBEsol": -0.66, "RPBE": -0.53, "optB86b-vdW": -0.53}, "r²SCAN mean Bader charges, e": {"Nb": 0.9, "Si": -0.45}, "r²SCAN chemical potentials, in eV from the pure elements'": {"Nb-rich": {"Nb": 0.0, "Si": -0.8}, "Si-rich": {"Nb": -1.6, "Si": 0.0}}}, "values": {"migration barrier, eV": {"r²SCAN": 4.92, "PBEsol": 4.97, "RPBE": 4.65, "optB86b-vdW": 4.73}, "vacancy's formation energy, eV": {"against pure Nb": {"r²SCAN": 3.97, "PBEsol": 3.84, "RPBE": 3.58, "optB86b-vdW": 3.65}, "Nb-rich": {"r²SCAN": 3.97, "PBEsol": 3.84, "RPBE": 3.58, "optB86b-vdW": 3.65}, "Si-rich": {"r²SCAN": 2.36, "PBEsol": 1.87, "RPBE": 2.0, "optB86b-vdW": 2.05}}, "activation energy with equilibrium vacancies, eV": {"Nb-rich": {"r²SCAN": 8.46, "PBEsol": 8.46, "RPBE": 7.88, "optB86b-vdW": 8.02}, "Si-rich": {"r²SCAN": 6.85, "PBEsol": 6.48, "RPBE": 6.29, "optB86b-vdW": 6.42}}, "binding energy of the lowest pair, eV": {"r²SCAN": 0.43, "PBEsol": 0.36, "RPBE": 0.36, "optB86b-vdW": 0.36}, "activation energy at a fixed concentration of vacancies, eV": {"r²SCAN": 4.49, "PBEsol": 4.61, "RPBE": 4.29, "optB86b-vdW": 4.37}, "r²SCAN binding energy of a pair 4.7 Å apart, partly with the quicker settings, eV": 0.1, "the path's highest hop that moves the guest": {"in which": "the guest moves 2.76 Å", "its top over the lowest pair, eV": {"r²SCAN": 3.72, "PBEsol": 4.04, "RPBE": 3.6, "optB86b-vdW": 3.73}}, "directions": "That barrier is for travel along [0 0 1] or any equivalent. A vacancy that goes further than 5.9 Å from the guest wasn't tried, and might open more directions at that barrier.", "migration barrier in all three dimensions (an upper bound), eV": {"r²SCAN": 5.17, "PBEsol": 5.44, "RPBE": 4.98, "optB86b-vdW": 5.13}, "agreement": "r²SCAN, PBEsol, RPBE and optB86b-vdW put the migration barrier from 4.65 to 4.97 eV, a spread of 7% of r²SCAN's value."}, "rates": {"about": "Each is log₁₀ of a rate in s⁻¹, as ν exp(−E/kT) with that functional's energy. ν is 4.7 THz, the frequency in a sine-shaped well of the limiting hop's r²SCAN height, length and mass. That leaves out the entropy and the number of equivalent hops, which can add two or more decades, and an error of 0.1 eV is 0.75 decades at 400 °C.", "one pair's passages over the highest saddle": {"100 °C": {"r²SCAN": -53.8, "PBEsol": -54.5, "RPBE": -50.2, "optB86b-vdW": -51.2}, "400 °C": {"r²SCAN": -24.2, "PBEsol": -24.6, "RPBE": -22.2, "optB86b-vdW": -22.7}, "800 °C": {"r²SCAN": -10.4, "PBEsol": -10.7, "RPBE": -9.2, "optB86b-vdW": -9.5}}}, "the lowest form, in r²SCAN": {"form": "The guest is on a site of Nb, 0.17 Å from its centre. Empty site: Nb (3.1 Å from the guest).", "guest's nearest atoms' distances, Å": {"Si": [2.56, 2.56, 2.66, 2.69, 2.7, 2.73, 2.73, 2.88, 2.88, 3.12], "Nb": [3.2, 3.27]}, "guest's Bader charge, e": -1.16, "guest's Bader volume, Å³": 20.9, "guest's moment, μB": 0.0, "relaxation volume, Å³": -7.1, "atoms around the guest (x y z from it, Å)": "Si 1.29 0.48 2.15; Si -1.27 -0.72 2.11; Si -1.25 0.48 -2.29; Si -2.34 1.32 0.02; Si -0.07 2.70 -0.04; Si 1.23 -0.80 -2.30; Si 2.44 1.22 -0.11; Si 2.44 -1.52 -0.06; Si -2.43 -1.53 -0.11; Si 0.00 -3.12 -0.09; Nb 1.20 1.92 -2.26; Nb 1.19 -2.20 2.10; Nb -1.18 -2.21 -2.27"}, "the highest saddle, in r²SCAN": {"on a hop in which": "an atom of Nb moves 3.3 Å", "guest's nearest atoms' distances, Å": {"Si": [2.48, 2.55, 2.59, 2.6, 2.64, 2.68, 2.76, 2.89, 3.15], "Nb": [2.99]}, "guest's Bader charge, e": -1.21, "guest's Bader volume, Å³": 20.1, "guest's moment, μB": 0.0, "relaxation volume, Å³": 3.2, "atoms around the guest (x y z from it, Å)": "Si 1.08 0.81 2.09; Si 2.24 -1.20 -0.13; Si -1.46 -0.51 2.07; Si 0.96 -0.45 -2.38; Si -2.49 0.87 0.15; Si 2.17 1.56 -0.17; Si -0.21 -2.75 -0.15; Si -1.40 0.76 -2.41; Nb 1.00 -1.92 2.06; Si -2.80 -1.41 -0.26; Si -0.30 3.31 -0.11; Nb -1.44 2.26 2.00; Nb -1.43 -1.89 -2.37; Nb 0.91 2.26 -2.33"}, "path": {"about": "Energies here are r²SCAN's with the quicker settings, over form A, which is the lowest with the final ones. These hops can be repeated without end, and each round advances the guest by 4.39 Å along [0 0 1] on average.", "forms": {"A": {"energy, eV": 0.0, "form": "The guest is on a site of Nb, 0.17 Å from its centre. Empty site: Nb (3.1 Å from the guest)."}, "B": {"energy, eV": 0.29, "form": "The guest is on a site of Nb, 0.09 Å from its centre. Empty site: Nb (4.9 Å from the guest)."}, "C": {"energy, eV": 0.34, "form": "The guest is on a site of Nb, 0.16 Å from its centre. Empty site: Nb (4.9 Å from the guest)."}, "D": {"energy, eV": 3.3, "form": "The guest lies off the sites, 1.69 Å from the nearest. Empty sites: Nb (2.6 Å from the guest), Nb (2.6 Å from the guest)."}}, "hops": [{"from": "A", "to": "B", "in which": "an atom of Nb moves 3.27 Å", "top, eV": 4.93}, {"from": "B", "to": "C", "in which": "an atom of Nb moves 3.3 Å", "top, eV": 4.96}, {"from": "C", "to": "D", "in which": "the guest moves 2.76 Å", "top, eV": 3.71}, {"from": "D", "to": "C", "in which": "the guest moves 2.76 Å", "top, eV": 3.71}, {"from": "C", "to": "B", "in which": "an atom of Nb moves 3.3 Å", "top, eV": 4.96}, {"from": "B", "to": "A", "in which": "an atom of Nb moves 3.27 Å", "top, eV": 4.93}, {"from": "A", "to": "A", "in which": "the guest moves 2.95 Å", "top, eV": 2.23}]}, "notes_on_the_results": {"doubts": ["A host atom's hop limits the path, and atoms can take wrong sites well under its top. Cycles with two host atoms on wrong sites weren't tried, so the barrier is an upper bound."]}, "run_times": ["r²SCAN relaxation of the perfect supercell, in our DFT code (162 atoms): 75 s on 16 vCPUs (AMD EPYC).", "r²SCAN single points at the full cutoff, on the fine mesh with a search for lower electronic states, and on the coarse mesh, in our DFT code, 8 runs (161 to 162 atoms): 44 to 52 s each on one H100.", "single points in PBEsol, RPBE, optB86b-vdW, in our DFT code, 4 runs (161 to 162 atoms): 12 to 38 s each on one H100.", "relaxations of a reference crystal or molecule in each functional, in our DFT code, 8 runs (1 to 9 atoms): 7 to 84 s each on 8 vCPUs (AMD EPYC, AMD EPYC 9755, Intel Xeon Platinum 8375C).", "a search for forms and paths with the learned potential PET-OMat-S 1.0, which only proposes structures (161 atoms): 2,116 s on 8 vCPUs (AMD EPYC).", "a stretch of the search for the lowest path, which is many r²SCAN relaxations and elastic bands, in our DFT code (161 atoms): 787 s on one H100.", "a search for single sites' forms with the learned potential PET-OMat-S 1.0, which only proposes structures, 2 runs (161 to 162 atoms): 60 to 411 s each on 4 vCPUs (AMD EPYC, Intel Xeon).", "r²SCAN relaxations of one site, in our DFT code, 2 runs (161 to 162 atoms): 165 to 396 s each on 8 vCPUs (AMD EPYC, AMD EPYC 9755)."]}